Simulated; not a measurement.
{"formula": "Ba5Mn5O14", "space_group": "Ama2", "property": "magnetic ground state among collinear orders", "method": {"name": "r²SCAN+U (U = 1.7 eV on Mn)", "program": "dft", "known_error": "On oxides and halides with a U in our tests, it told rightly whether a magnet has a net moment or is an antiferromagnet in 158 of 184, missed measured ordered moments by 0.3 μB on average, and gave an order to 10 of 11 that really have none. Its competing phases and elements may have used any of our builds. Put on one zero, their energies agreed within 0.13 meV per atom in nine of ten, but about one magnetic run in fifty ended in another state."}, "notes": ["The moments are spins alone, and a site's is that within a sphere whose radius is about 0.4 of its atom's shortest bond.", "A label such as Mn1 counts that element's sites, in the structure's order.", "In our tests on oxides, the gap in r²SCAN with a U missed measured ones by 0.5 eV on average, and was about as often too wide as too narrow."], "caution": "Some of these results are doubtful; see the notes after them.", "values": {"magnetic_order": "antiferromagnetic", "kind_of_order_is_decided_in_this_method": true, "net_moment_μB_per_formula_unit": 0.0, "site_moments_μB": {"Mn1": [2.53, -2.53], "Mn2": [2.62, -2.62], "Mn3": [3.16, -3.16], "O4": [0.04, -0.04], "O5": [0.03, -0.03], "O6": [0.08, -0.08], "O8": [0.05, -0.05]}, "list_of_orders": [{"order": "the ground state's order (spins opposed in all of the Mn1–Mn2 pairs at 2.52 Å, all of the Mn3–Mn3 pairs at 2.74 Å, none of the Mn2–Mn3 pairs at 3.84 Å, half at 3.86 Å and all of the Mn2–Mn2 pairs at 6.76 Å)", "energy_meV_per_magnetic_atom": -39}, {"order": "spins opposed in none of the Mn1–Mn2 pairs at 2.52 Å, all of the Mn3–Mn3 pairs at 2.74 Å, none of the Mn2–Mn3 pairs at 3.84 Å, half at 3.86 Å and all of the Mn2–Mn2 pairs at 6.76 Å", "energy_meV_per_magnetic_atom": -29}, {"order": "spins opposed in all of the Mn1–Mn2 pairs at 2.52 Å, all of the Mn3–Mn3 pairs at 2.74 Å, none of the Mn2–Mn3 pairs at 3.84 Å, none at 3.86 Å and all of the Mn2–Mn2 pairs at 6.76 Å", "energy_meV_per_magnetic_atom": -27}, {"order": "spins opposed in all of the Mn1–Mn2 pairs at 2.52 Å, all of the Mn3–Mn3 pairs at 2.74 Å, all of the Mn2–Mn3 pairs at 3.84 Å, all at 3.86 Å and all of the Mn2–Mn2 pairs at 6.76 Å", "energy_meV_per_magnetic_atom": -23}, {"order": "parallel spins", "energy_meV_per_magnetic_atom": 0}]}, "structure": {"cell": {"a": 23.486, "b": 9.828, "c": 5.724}, "sites": [["Ba", "4b", 0.25, 0.005, 0], ["Ba", "8c", 0.0461, 0.1674, 0.496], ["Ba", "8c", 0.1406, 0.3383, 0.0056], ["Mn", "4a", 0, 0, 0.99], ["Mn", "8c", 0.1066, 0.502, 0.4994], ["Mn", "8c", 0.1926, 0.1691, 0.4951], ["O", "4b", 0.25, 0.0331, 0.5225], ["O", "4b", 0.25, 0.2518, 0.307], ["O", "8c", 0.0519, 0.4258, 0.2702], ["O", "8c", 0.0516, 0.4267, 0.7128], ["O", "8c", 0.0516, 0.1481, 0.9932], ["O", "8c", 0.1477, 0.0826, 0.2387], ["O", "8c", 0.1513, 0.3389, 0.5092], ["O", "8c", 0.1518, 0.0913, 0.7598]], "relaxed_in": "r²SCAN+U (U = 1.7 eV on Mn)", "starting_structure": "a calculated one from the Materials Project"}, "ground_state": {"method": "r²SCAN+U", "program": "dft", "energy_above_hull_meV_per_atom": 0}, "notes_on_the_results": {"notes": ["By their coarse meshes of k-points, the list's energies can be several meV off.", "Spins are opposed in all of the Mn1–Mn2 pairs at 2.51 Å and in all of the Mn3–Mn3 pairs at 2.70 Å. The pairs that O bridges at over 140° are Mn–O–Mn at 3.85 Å (175 to 179°), half opposed; and Mn–O–Mn at 3.89 Å (174°), all parallel.", "This is the lowest state found from 80 collinear starts. The list's distances and energies, per Mn, are from rougher runs with fewer k-points, on the structure relaxed from parallel spins. With the two compared states relaxed and with the full k-points, this state lies 44 meV per Mn below parallel spins. The list leaves out further states, from −25 up.", "The electrons with a U may settle in several states, and this is the lowest that a search found in this cell."]}}